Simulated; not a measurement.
{"formula": "K2CaGeCl6", "space_group": "R3", "property": "relaxed structure and formation energy", "method": {"name": "r²SCAN+rVV10", "program": "dft"}, "notes": ["A learned potential took the relaxation's first steps, and DFT finished it. No distortion of lower symmetry was looked for, except any that an order of spins or orbitals brings, so the crystal may be unstable against one.", "The hull is built from a list of measured and predicted phases of these elements, in the same method. Most of those were relaxed by a learned potential and then loosely by DFT, which in a few left the potential's cell as it was.", "A label such as K1 counts that element's sites, in the structure's order.", "The formation energy is relative to bcc K, fcc Ca, diamond Ge and Cl₂ molecules.", "Our list of phases has no other structure of this formula, so none was compared.", "The gap of a halide in r²SCAN+rVV10 is typically 25 to 35% too narrow, by our tests."], "values": {"formation_energy_eV_per_atom": -2.033, "energy_above_hull_meV_per_atom": 56, "cohesive_energy_eV_per_atom": 3.63, "band_gap_eV": 4.15, "gap_is_direct": false, "least_direct_gap_eV": 4.2, "density_g_per_cm3": 2.39, "volume_Å3_per_atom": 28.08, "magnetic_order": "none", "dimensions_of_bonding": 3, "is_polar": true, "nearest_neighbours_Å": {"Ge–Cl": 2.65, "Ca–Cl": 2.69, "K–Cl": 3.09}, "neighbours": {"K1": "6 Cl (3 at 3.09 and 3 at 3.33 Å)", "K2": "6 Cl (3 at 3.09 and 3 at 3.37 Å)", "Ca": "6 Cl (3 at 2.69 and 3 at 2.71 Å) [CaCl₆ octahedron, angles 87 to 95°]", "Ge": "6 Cl at 2.65 Å [GeCl₆ octahedron, angles 87 to 95°]", "Cl1": "1 Ge at 2.65 Å, 1 Ca at 2.71 Å and 2 K at 3.09 and 3.37 Å", "Cl2": "1 Ge at 2.65 Å, 1 Ca at 2.69 Å and 2 K at 3.09 and 3.33 Å"}, "lowest_mixture_of_other_formulas": [{"formula": "KCaCl3", "space_group": "Cmcm", "share_of_atoms": 0.5, "formation_energy_eV_per_atom": -2.634, "structure_is_by_analogy": true}, {"formula": "KGeCl3", "space_group": "P2_1/m", "share_of_atoms": 0.5, "formation_energy_eV_per_atom": -1.544, "structure_is_by_analogy": true}], "energy_above_that_mixture_meV_per_atom": 56}, "structure": {"cell": {"a": 7.398, "c": 17.772}, "sites": [["K", "3a", 0, 0, 0], ["K", "3a", 0, 0, 0.4977], ["Ca", "3a", 0, 0, 0.7307], ["Ge", "3a", 0, 0, 0.2302], ["Cl", "9b", 0.0829, 0.338, 0.308], ["Cl", "9b", 0.0871, 0.7418, 0.8096]], "relaxed_in": "r²SCAN+rVV10", "before_relaxation": {"source": "a calculated one from the Alexandria database", "space_group": "R3", "cell": {"a": 7.47, "c": 18.452}, "sites": [["K", "3a", 0, 0, 0], ["K", "3a", 0, 0, 0.4988], ["Ca", "3a", 0, 0, 0.7259], ["Ge", "3a", 0, 0, 0.2254], ["Cl", "9b", 0.0854, 0.3373, 0.3032], ["Cl", "9b", 0.089, 0.7441, 0.8046]]}}, "notes_on_the_results": {"notes": ["Through its 6 Cl, Ca shares corners with 6 Ge. Through its 6 Cl, Ge shares corners with 6 Ca. That count leaves out K.", "No moments survive from a start with parallel spins.", "The band gap is indirect, from the zone-boundary point k = (0, 0, 1.5) to the zone-boundary point k = (0.5, 0, 0.5). The least direct gap lies at the zone-boundary point k = (0, 0, 1.5). Here k is in the reciprocal axes of the conventional cell."], "on_the_method": {"known_error": "On compounds with a large volume per atom in our tests, it missed measured formation enthalpies by 0.06 eV per atom and volumes by 1.7% on average. Its competing phases and elements may have used any of our builds. Put on one zero, their energies agreed within 0.13 meV per atom in nine of ten, but about one magnetic run in fifty ended in another state."}}, "run_times": {"relaxation_and_ground_state": ["The learned potential PET-MAD, first guess at the structure, which DFT may not use (10 atoms): 9 s on 4 vCPUs (AMD EPYC).", "r²SCAN+rVV10 single point, 2 runs (10 atoms): 20 s (5×5×5 k-mesh) and 21 s (3×3×3 k-mesh, spin-polarised) on 4 vCPUs (Intel Xeon).", "r²SCAN+rVV10 relaxation (10 atoms, 3×3×3 k-mesh, 6 steps): 23 s on 4 vCPUs (Intel Xeon).", "r²SCAN+rVV10 single point with band energies, 2 runs (10 atoms, 50 k-points): 20 s (bands at 10 k-points) and 27 s (bands at 42 k-points) on 4 vCPUs (Intel Xeon).", "Together these used 8.0 vCPU-minutes."]}}